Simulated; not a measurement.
{"material": "amorphous C₄₀H₃₈Si₂₂ at 1.772 g/cm³", "nominal_atomic_percent": {"C": 40.0, "H": 38.0, "Si": 22.0}, "how_its_cells_were_made": "Learned potentials (NEPs) cooled 6 melts of about 137 atoms (starting temperature 3300 to 4000 K) at 7.2 to 33 K/ps, at the stated density. Of several coolings of each, the amorphous one of lowest energy was annealed by the learned potential PET-MAD. The amorphous ones were 6 from the NEP fitted to PBEsol. VASP, in r²SCAN+rVV10 without spin, then relaxed each glass's atoms at 0 K. Springs hindered gas molecules from forming while it was hot. The density is an input. So fast a quench leaves far more dangling bonds than a real film has, and the composition may really crystallise or unmix.", "remarks": ["Some of these results are doubtful; see the notes after them."], "cells": 5, "density": {"method": "It's an input.", "g_per_cm3": 1.77}, "pressure": {"method": "The static pressure at that density, in r²SCAN+rVV10 by our DFT code.", "known_error": "It was within 1.5 GPa of VASP's in 19 films. It depends on the quench, and isn't a prediction of a deposited film's stress.", "gpa": -1.9}, "thermal_conductivity": {"method": "Calculated by the harmonic theory of Allen and Feldman, in r²SCAN+rVV10 without spin, by our plane-wave PAW DFT code. That relaxed each cell's atoms again at its volume, to 0.003 eV/Å, and found its force constants by perturbation theory, at 500 eV and the k-point (¼, ¼, ¼). They were interpolated to 4×4×4 wavevectors, with the long-ranged forces of the Born charges. Those forces are left out in cells 1, 4 and 5, where the filled and empty levels at that k-point, which may be a defect's, lie within 0.5 eV, and the levels there are smeared by 0.05 eV. A mode's diffusivity sums its couplings to the others by the heat flux, and we gave that sum's delta function a Gaussian's standard deviation of 1.8 meV, which is four spacings of the lower half of the modes. The modes have Bose–Einstein statistics, and the structure is frozen at every temperature. Anharmonicity, the long free paths of sound waves, any electrons' heat and a film's interfaces are left out.", "known_error": "It failed its check, and can read far too low. For 17 films of silicon nitride, silicon and carbon at room temperature, it gave a median 0.7 of the measured value, and 0.4 to 1.0 for eight in ten. It told them apart no better than one constant does. Hydrogenated silicon came out at a third of the measured value, and a bulk diamond-like carbon at under a tenth. Three carbon films read 0.8 to 1.5 at room temperature, and 0.4 to 0.9 at 100 K.", "numerical_tests": "In tests on ten networks' cells, more k-points moved the value at 300 K by 1% or less, and the Born charges' forces by up to 3%. Twice the atoms raised silicon's by 11%. VASP's force constants, with our own sum, agreed within about 1% in one cell.", "cautions": ["Some of these results are doubtful; see the notes after them."], "at_300_k_w_per_m_k": 0.59, "its_standard_error_over_the_cells": 0.01, "by_cell_at_300_k_w_per_m_k": {"1": 0.574, "2": 0.606, "3": 0.605, "4": 0.611, "5": 0.555}, "thermal_diffusivity_at_300_k_mm2_per_s": 0.357, "by_temperature_w_per_m_k": {"100 K": 0.264, "150 K": 0.388, "200 K": 0.477, "250 K": 0.542, "300 K": 0.59, "400 K": 0.652, "500 K": 0.688, "600 K": 0.71}, "notes_on_the_results": {"cautions": ["In cells 2, 3, 4 and 5, halving or doubling the Gaussian changes the value at 100 K by 12 to 16%."]}}, "minimum_thermal_conductivity": {"method": "Cahill and Pohl's formula, for comparison, with the speeds of sound from Voigt's averages of VASP's r²SCAN+rVV10 elastic constants. For those a learned potential proposed how the ions follow a strain.", "known_error": "For 17 films, the value at 300 K was a median 0.75 of the measured one, and 0.55 to 1.5 for eight in ten. It told them apart no better than one constant does.", "longitudinal_and_transverse_speeds_km_per_s": [7.51, 4.61], "at_300_k_w_per_m_k": 1.5, "at_high_temperature_w_per_m_k": 1.9}, "thermodynamics": {"method": "Our harmonic sums over the same r²SCAN+rVV10 modes of our DFT code, at constant volume.", "known_error": "They weren't checked against measurements. They leave out anharmonicity, expansion, the glass transition and the configurational entropy.", "heat_capacity_j_per_g_k": {"100 K": 0.228, "150 K": 0.413, "200 K": 0.598, "250 K": 0.774, "300 K": 0.934, "400 K": 1.19, "500 K": 1.38, "600 K": 1.51}, "vibrational_entropy_at_300_k_j_per_k_and_mole_of_atoms": 7.94, "zero_point_energy_mev_per_atom": 181.0}, "vibrations": {"method": "Our sums over the same harmonic r²SCAN+rVV10 modes and Allen–Feldman diffusivities of our DFT code, with the cells pooled. A participation ratio is 1 where all atoms share a mode's energy equally.", "known_error": "They weren't checked against measurements. In four cells of various glasses, VASP's wavenumbers agreed within about 5 cm⁻¹ (root mean square). So small a cell describes the lowest band poorly, and overstates a localised mode's participation ratio.", "columns": ["per cent of the modes", "their mean diffusivity in mm²/s", "per cent of the conductivity at 300 K", "their mean participation ratio at Γ", "per cent of the infrared intensity at Γ, by the Born charges of cells 2 and 3"], "by_wavenumber_per_cm": {"0 to 200": [7.0, 0.825, 37.1, 0.25, 0.2], "200 to 400": [16.7, 0.439, 41.1, 0.31, 2.1], "400 to 600": [12.3, 0.245, 13.0, 0.25, 9.9], "600 to 800": [19.5, 0.126, 6.8, 0.26, 41.9], "800 to 1000": [14.6, 0.064, 1.7, 0.11, 28.5], "1000 to 1200": [8.8, 0.021, 0.2, 0.05, 8.8], "1200 to 1400": [4.9, 0.004, 0.0, 0.03, 1.1], "1400 to 1600": [3.4, 0.009, 0.0, 0.03, 0.5], "2000 to 2200": [0.7, 0.001, 0.0, 0.01, 2.7], "2800 to 3000": [4.6, 0.002, 0.0, 0.01, 1.9], "3000 to 3200": [7.1, 0.001, 0.0, 0.02, 1.4], "3200 to 3400": [0.1, 0.0, 0.0, 0.01, 0.1]}}, "notes_on_the_results": {"remarks": ["At this density 1 of the 6 melts ended with a large hole, or with no network that runs through the cell in all three directions, and is left out.", "The cells together hold free molecules, which a real film might lose: 1 CH4."]}, "run_times": ["r²SCAN+rVV10 relaxation, perturbation theory and Allen–Feldman sums in our DFT code, 3 runs (136 to 137 atoms): 761 to 982 s each on 16 vCPUs (AMD EPYC).", "r²SCAN+rVV10 relaxation, perturbation theory with a field and Allen–Feldman sums in our DFT code, 2 runs (137 atoms): 910 to 1,052 s each on 16 vCPUs (AMD EPYC)."]}